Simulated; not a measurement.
{"formula": "TiTaPdCu", "space_group": "P4mm", "property": "relaxed structure and formation energy", "method": {"name": "r²SCAN", "program": "dft", "known_error": "On alloys and other crystals with few anions or none in our tests, it missed measured formation enthalpies by 0.05 eV per atom and volumes by 1.5% on average. Its competing phases and elements may have used any of our builds. Put on one zero, their energies agreed within 0.13 meV per atom in nine of ten, but about one magnetic run in fifty ended in another state."}, "notes": ["A learned potential took the relaxation's first steps, and DFT finished it. No distortion of lower symmetry was looked for, except any that an order of spins or orbitals brings, so the crystal may be unstable against one.", "The values with spin–orbit coupling rest on a further run, with no atom moved. All the others leave it out.", "The hull is built from a list of measured and predicted phases of these elements, in the same method. Most of those were relaxed by a learned potential and then loosely by DFT, which in a few left the potential's cell as it was.", "In our tests the cohesive energies of 22 transition metals missed by 0.4 eV per atom on average, and a compound carries its elements' errors in proportion.", "The states at the Fermi level are averaged over about 0.1 eV.", "Our list of phases has no other structure of this formula, so none was compared."], "values": {"formation_energy_eV_per_atom": -0.28, "energy_above_hull_meV_per_atom": 64, "cohesive_energy_eV_per_atom": 5.44, "band_gap_eV": 0.0, "states_at_fermi_level_per_eV_per_atom": 0.54, "unenhanced_sommerfeld_coefficient_mJ_per_K2_per_mol_of_atoms": 1.26, "density_g_per_cm3": 10.92, "volume_Å3_per_atom": 15.17, "magnetic_order": "none", "formation_energy_with_spin_orbit_eV_per_atom": -0.283, "band_gap_with_spin_orbit_eV": 0.0, "states_at_fermi_level_with_spin_orbit_per_eV_per_atom": 0.53, "dimensions_of_bonding": 3, "is_polar": true, "nearest_neighbours_Å": {"Ta–Cu": 2.65, "Ti–Pd": 2.66}, "neighbours": {"Ti": "4 Pd at 2.66 Å, 4 Ta at 2.85 Å, 2 Cu at 2.86 and 3.19 Å and 4 Ti at 3.16 Å", "Ta": "4 Cu at 2.65 Å, 4 Ti at 2.85 Å, 2 Pd at 2.86 and 3.20 Å and 4 Ta at 3.16 Å", "Pd": "4 Ti at 2.66 Å, 4 Cu at 2.66 Å, 2 Ta at 2.86 and 3.20 Å and 4 Pd at 3.16 Å", "Cu": "4 Ta at 2.65 Å, 4 Pd at 2.66 Å, 2 Ti at 2.86 and 3.19 Å and 4 Cu at 3.16 Å"}, "lowest_mixture_of_other_formulas": [{"formula": "TiPdCu", "space_group": "Pnma", "share_of_atoms": 0.75, "formation_energy_eV_per_atom": -0.456, "structure_is_by_analogy": true}, {"formula": "Ta", "space_group": "P-42_1m", "share_of_atoms": 0.25, "formation_energy_eV_per_atom": -0.01, "lies_below_the_elements_reference": true, "structure_is_from": "the Materials Project"}], "energy_above_that_mixture_meV_per_atom": 64}, "structure": {"cell": {"a": 3.165, "c": 6.056}, "sites": [["Ti", "1a", 0, 0, 0], ["Ta", "1b", 0.5, 0.5, 0.2917], ["Pd", "1b", 0.5, 0.5, 0.7637], ["Cu", "1a", 0, 0, 0.5271]], "relaxed_in": "r²SCAN", "before_relaxation": {"source": "a calculated one from the Alexandria database", "space_group": "P4mm", "cell": {"a": 3.188, "c": 6.111}, "sites": [["Ti", "1a", 0, 0, 0], ["Ta", "1b", 0.5, 0.5, 0.2886], ["Pd", "1b", 0.5, 0.5, 0.7641], ["Cu", "1a", 0, 0, 0.5255]]}}, "notes_on_the_results": {"notes": ["The formation energy is relative to ω-Ti (lower in r²SCAN than its usual form), bcc Ta, fcc Pd (ferromagnetic in r²SCAN, unlike the real metal; the moments lower that metal by about 10 meV per Pd atom) and fcc Cu.", "No lower state came from starting with parallel or opposed spins."]}, "run_times": {"relaxation_and_ground_state": ["The learned potential PET-MAD, first guess at the structure, which DFT may not use (4 atoms): 11 s on 4 vCPUs (Intel Xeon).", "r²SCAN single point, 9 runs: from 6 s (4 atoms, 512 k-points, light settings) to 22 s (8 atoms, 256 k-points, spin-polarised, light settings) on 4 vCPUs (AMD EPYC), summing to 1.9 min.", "r²SCAN relaxation (4 atoms, 576 k-points, 4 steps): 10 s on 4 vCPUs (AMD EPYC).", "r²SCAN relaxation (4 atoms, 3,388 k-points, 5 steps): 19 s on 16 vCPUs (AMD EPYC).", "r²SCAN single point with band energies (4 atoms, 810 k-points, bands at 325 k-points): 15 s on 4 vCPUs (AMD EPYC).", "r²SCAN single point with density of states (4 atoms, 2,250 k-points): 17 s on 4 vCPUs (AMD EPYC).", "r²SCAN+SOC single point with density of states (4 atoms, 2,250 k-points): 24 s on 16 vCPUs (AMD EPYC).", "Together these used 23 vCPU-minutes."]}}